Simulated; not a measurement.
{"formula": "MgMo2Si2", "space_group": "P4/mbm", "property": "relaxed structure and formation energy", "method": {"name": "r²SCAN", "program": "dft", "known_error": "On alloys and other crystals with few anions or none in our tests, it missed measured formation enthalpies by 0.05 eV per atom and volumes by 1.5% on average. Its competing phases and elements may have used any of our builds. Put on one zero, their energies agreed within 0.13 meV per atom in nine of ten, but about one magnetic run in fifty ended in another state."}, "notes": ["A learned potential took the relaxation's first steps, and DFT finished it. No distortion of lower symmetry was looked for, except any that an order of spins or orbitals brings, so the crystal may be unstable against one.", "The hull is built from a list of measured and predicted phases of these elements, in the same method. Most of those were relaxed by a learned potential and then loosely by DFT, which in a few left the potential's cell as it was.", "In our tests the cohesive energies of 22 transition metals missed by 0.4 eV per atom on average, and a compound carries its elements' errors in proportion.", "The formation energy is relative to hcp Mg, bcc Mo and diamond Si.", "Our list of phases has no other structure of this formula, so none was compared."], "caution": "Some of these results are doubtful; see the notes after them.", "structure": {"cell": {"a": 6.605, "c": 3.324}, "sites": [["Mg", "2a", 0, 0, 0], ["Mo", "4h", 0.1668, 0.6668, 0.5], ["Si", "4g", 0.3716, 0.8716, 0]], "relaxed_in": "r²SCAN", "before_relaxation": {"source": "a calculated one from the Alexandria database", "space_group": "P4/mbm", "cell": {"a": 6.653, "c": 3.332}, "sites": [["Mg", "2a", 0, 0, 0], ["Mo", "4h", 0.1662, 0.6662, 0.5], ["Si", "4g", 0.371, 0.871, 0]]}}, "values": {"formation_energy_eV_per_atom": -0.347, "energy_above_hull_meV_per_atom": 3, "cohesive_energy_eV_per_atom": 4.81, "band_gap_eV": 0.0, "states_at_fermi_level_per_eV_per_atom": 0.14, "unenhanced_sommerfeld_coefficient_mJ_per_K2_per_mol_of_atoms": 0.33, "density_g_per_cm3": 6.24, "volume_Å3_per_atom": 14.5, "magnetic_order": "none", "dimensions_of_bonding": 3, "is_polar": false, "nearest_neighbours_Å": {"Si–Si": 2.4, "Mo–Si": 2.53, "Mg–Si": 2.6}, "neighbours": {"Mg": "4 Si at 2.60 Å, 8 Mo at 2.97 Å and 2 Mg at 3.32 Å", "Mo": "6 Si (2 at 2.53 and 4 at 2.57 Å), 4 Mg at 2.97 Å and 1 Mo at 3.12 Å", "Si": "1 Si at 2.40 Å, 6 Mo (2 at 2.53 and 4 at 2.57 Å) and 2 Mg at 2.60 Å"}, "lowest_mixture_of_other_formulas": [{"formula": "Mo5Si3", "space_group": "I4/mcm", "share_of_atoms": 0.571, "formation_energy_eV_per_atom": -0.399, "structure_is_from": "the Materials Project"}, {"formula": "Mg2Si", "space_group": "Fm-3m", "share_of_atoms": 0.3, "formation_energy_eV_per_atom": -0.204, "structure_is_from": "the Materials Project"}, {"formula": "MoSi2", "space_group": "I4/mmm", "share_of_atoms": 0.129, "formation_energy_eV_per_atom": -0.471, "structure_is_from": "the Materials Project"}], "energy_above_that_mixture_meV_per_atom": 3}, "notes_on_the_results": {"notes": ["The states at the Fermi level are averaged over about 0.1 eV. Its bands overlap so little that this average may be what gives it most of them, so they and the Sommerfeld coefficient are only rough.", "The relaxed crystal is itself among the listed phases, one from Alexandria.", "No lower state came from starting with parallel spins.", "It has no gap, as the valence and conduction bands overlap, by at least 0.14 eV.", "Its bands, in r²SCAN, touch or overlap only slightly, and that functional can close a real gap."]}, "run_times": {"relaxation_and_ground_state": ["The learned potential PET-MAD, first guess at the structure, which DFT may not use (10 atoms): 14 s on 4 vCPUs (AMD EPYC).", "r²SCAN single point, 5 runs (10 atoms): from 6 s (216 k-points, light settings) to 15 s (648 k-points) on 4 vCPUs (AMD EPYC), summing to 52 s.", "r²SCAN relaxation (10 atoms, 252 k-points, 5 steps): 15 s on 4 vCPUs (AMD EPYC).", "r²SCAN single point with band energies, 2 runs (10 atoms, 300 k-points): 6 s (bands at 168 k-points) and 11 s (bands at 482 k-points) on 16 vCPUs (AMD EPYC).", "r²SCAN single point with band energies, 2 runs (10 atoms, 300 k-points): 6 s (bands at 15 k-points) and 10 s (bands at 37 k-points) on 4 vCPUs (AMD EPYC).", "Together these used 11 vCPU-minutes."]}}